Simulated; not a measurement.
{"fragment": "TiF4", "formula": "TiF4", "covered_by": "CH3*, 12 in the cell, or 8.8 a nm²", "face": "C54-TiSi₂(111)", "about": "Part of a network of reactions for the thermal atomic layer deposition of TiSi2 on itself. The slab was cut from the crystal at rev-vdW-DF2's lattice (a = 4.805, b = 8.267, c = 8.541 Å), and is 6.9 Å thick, with its lowest 42% of atoms held and Si outermost. In rev-vdW-DF2 it had the lowest surface energy of 26 endings of 9 low-index faces that aren't polar, each in its smallest cell, at chemical potentials midway between those of the film's equilibria with its two neighbouring solids. In rev-vdW-DF2's tests of this slab with Cl, CO and an adatom, a finer k-mesh than the energies' moved an energy of adsorption by up to 0.01 eV (1.1%), a wider cell (where the site was the same) by 0.006 eV (0.5%), and more held layers by 0.04 eV (3.5%), where the percentages are of those energies' mean size. The film is taken to be this form of the crystal, though it may grow in another, or be amorphous.", "method": "Plane-wave PAW DFT in our DFT code. rev-vdW-DF2 made the structures and vibrations, from starts that learned potentials proposed, and r²SCAN+rVV10, optB88-vdW and RPBE are single points on those structures. optB88-vdW is close kin to rev-vdW-DF2, so their agreement shows little. RPBE has no dispersion, so it binds large fragments too weakly, to the slab and to each other. A star marks what is adsorbed. Energies are electronic, with no zero-point energy unless they say so. PET-MAD ran with D3 dispersion. The slab is Ti24Si48, with its lowest 30 atoms held, in a cell of 1.36 nm² by 27.5 Å, with a dipole correction. Its k-mesh is 2×2 shifted for structures and 3×3 for energies, which are extrapolated from a Gaussian smearing of 0.2 eV. Each energy had a search for lower electronic states. rev-vdW-DF2's also tested for a magnet, and the other methods have spin only where it found one. In a bond or a structure the slab's atoms are marked (s) and the layer's (l), and z is from the slab's highest atom under the layer alone. Atoms count as bonded within 1.22 times the sum of their covalent radii plus 0.1 Å, and hollows of different stacking aren't told apart. Wavenumbers are with the slab held still, so by the reduced mass the stretch of a bond to one of its atoms is too low, by up to about half where that atom is much the lighter. The layer is held still too, so the stretch of a heavy atom's bond to one of its light atoms can be several times too low. The layer's copies are spectators, and whatever the equation names is added to them. Every structure has that same count, which stay whole on the slab but are arranged anew, and its energy is taken against the layer alone, as its own search arranged it, which needn't be the lowest way. What is added can squeeze the spectators into the rest of a small cell, which can cost more than on a wide face at this coverage. Only a metal atom that is added, bare or in a complex, may bond to spectators, and not if one of its ligands is their like. Any other bond to one counts as another species, and so as another step. Whether such a layer would form, or last at a process's temperature, isn't tested here.", "the_layer_alone_in_rev-vdW-DF2": {"copies_by_their_bonds": {"C to 1 Si": 8, "C to 1 Si and 1 Ti; H to 1 Ti": 4}, "it_rebuilds_the_face": "It moves atoms of the slab by up to about 1.4 Å."}, "known_errors": ["Against 9 binding energies of H, O and small molecules on Ru, Rh and Ir, derived from measurements, the mean absolute error was 0.33 eV (29% of the mean size) in rev-vdW-DF2, 0.49 (43%) in r²SCAN+rVV10, 0.33 (29%) in optB88-vdW and 0.29 (25%) in RPBE. In rev-vdW-DF2, all of them were too strong. RPBE's error is mostly that of NH₃ and two alkanes, which it binds too weakly or not at all. In rev-vdW-DF2, 7 differences between them of over 0.2 eV (0.61 on average) were 25% off, and 100% had the right sign. So rev-vdW-DF2 missed our pass mark (0.2 eV and 25%, with differences under 50% off and 85% right in sign). Trends between faces are barely tested. No measured case had a halogen, a precursor or a large ligand, or was on Mo or a compound.", "In all 26 whole reactions that were checked against tabulated enthalpies (of metal halides, carbonyls and RuO₄), all four methods put the way from the gaseous precursor to the film too far uphill, by a mean 1.6 to 1.9 eV a molecule (47% to 57% of the mean size). Their spread doesn't show this error, and how it's shared among the steps is unknown.", "That check is of clean faces. Among spectators only two values were checked, water's binding among O on Ru and CO's barrier to burning among O on Rh (with 0.44 of a layer, against the measured 0.5), and the mean absolute error was 0.18 eV (20% of the mean size) in rev-vdW-DF2, 0.33 (37%) in r²SCAN+rVV10, 0.18 (21%) in optB88-vdW and 0.27 (30%) in RPBE. These are too few for a pass.", "A lower arrangement may exist. A fragment that is no step's reactant has seldom had such a start.", "Of 161 random states and tops on covered faces, a search twice as long from another seed found one lower by over 0.1 eV for 29 (18%), by 1.12 eV at most, and only a higher one for 25. It found one for 1 of the 2 that had none.", "In 14 random cases with no spin in the narrower cells, VASP's r²SCAN+rVV10 gave the saddles' heights over their two ends within 0.008 eV of this program's on average (1.0% of their mean size), and 0.04 eV at worst."], "search": "The learned potential PET-MAD relaxed 112 starts, and then 64 changes to the lowest. The starts brought the free molecule down onto the layer or into a hole in it, or took its poses from the clean face, so a lower form may lie behind a barrier. Some were set aside, as one of the slab's atoms left its site (14 starts); two spectators came within bonding distance (5 starts). Another learned potential relaxed the lowest again. DFT relaxed 5 of the proposed structures.", "reaction": "TiF4(g) → TiF4*", "its_energy_eV": {"covered": {"rev-vdW-DF2": -0.29, "r²SCAN+rVV10": -0.35, "optB88-vdW": -0.4, "RPBE": 0.08, "range": "0.48 eV, 171% of their mean size (0.11 eV without RPBE)", "signs": "differ, but only by RPBE's"}, "clean": {"rev-vdW-DF2": -0.22, "r²SCAN+rVV10": -0.28, "optB88-vdW": -0.31, "RPBE": 0.09}}, "rise_from_the_clean_face_eV": {"rev-vdW-DF2": -0.06, "r²SCAN+rVV10": -0.06, "optB88-vdW": -0.09, "RPBE": -0.02, "range": "0.07 eV, of values near zero (0.03 eV without RPBE)", "signs": "too near zero to tell"}, "in_rev-vdW-DF2": {"bonded": "it lies clear of the slab", "bonded_on_the_clean_face": "no bond to the slab", "bonds_to_the_slab_Å": "none, and the nearest contact is 3.97 Å", "own_bonds_Å": {"Ti1–F2": 1.77, "Ti1–F3": 1.78, "Ti1–F4": 1.77, "Ti1–F5": 1.78}, "bader_charge_e": -0.16, "bader_charges_e": {"Ti1": 2.3, "F2": -0.61, "F3": -0.63, "F4": -0.6, "F5": -0.62}, "work_function_eV": {"the_layer_alone": 3.79, "with_it": 4.23}, "wavenumbers_cm-1": "14 19 25 35 51 52 164 166 193 203 204 609 734 743 749", "to_the_nearest_spectators_Å": ["F5–H(l) 2.62", "F3–H(l) 2.71", "F3–H(l) 2.76"], "structure_Å": "Ti1 0.00 0.00 4.23; F2 1.05 -1.43 4.12; F3 -1.24 -0.05 2.96; F4 -0.82 -0.02 5.79; F5 0.93 1.51 4.10; H(l) 0.88 2.43 1.64; H(l) -3.58 0.72 1.83; H(l) -1.97 2.11 1.41"}, "notes_on_the_results": {"doubts": ["TiF4*, with the layer, moves an atom of the slab by about 1.43 Å, so it doesn't simply lie on the face as that was cut."]}, "run_times": ["a search for a fragment's layers with the learned potential PET-MAD (168 atoms): 6,295 s on 16 vCPUs (AMD EPYC).", "anneals by molecular dynamics, and relaxations with a learned potential, and not DFT (120 atoms): 109 s on one shared H100.", "relaxations with a learned potential, and not DFT, 2 runs (120 to 125 atoms): 1 to 3 s each on one shared H100.", "rev-vdW-DF2 relaxation of a slab in our DFT code, 10 runs (120 to 125 atoms): 77 to 793 s each on 16 vCPUs (AMD EPYC, Intel Xeon).", "rev-vdW-DF2 single point on a slab in our DFT code, with a search for lower electronic states, 4 runs (120 to 125 atoms): 34 to 493 s each on 16 vCPUs (AMD EPYC, Intel Xeon).", "a search for a fragment's poses with the learned potential PET-MAD (77 atoms): 399 s on 16 vCPUs (AMD EPYC).", "a search for a fragment's poses among spectators with the learned potential PET-MAD (125 atoms): 1,448 s on 16 vCPUs (AMD EPYC).", "r²SCAN+rVV10 single point on a slab in our DFT code, with a search for lower electronic states, 2 runs (120 to 125 atoms): 161 to 163 s each on 16 vCPUs (AMD EPYC).", "optB88-vdW single point on a slab in our DFT code, with a search for lower electronic states, 2 runs (120 to 125 atoms): 52 to 55 s each on 16 vCPUs (AMD EPYC).", "RPBE single point on a slab in our DFT code, with a search for lower electronic states, 2 runs (120 to 125 atoms): 40 to 47 s each on 16 vCPUs (AMD EPYC).", "rev-vdW-DF2 force constants of an adsorbate by finite differences in our DFT code (125 atoms): 600 s on 16 vCPUs (Intel Xeon)."]}